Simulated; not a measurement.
{"material": "amorphous Sb₅₀S₅₀", "family": "infrared chalcogenide glasses", "design": {"base": "Sb", "second": "S", "second_percent": 50, "third": null, "third_percent": 0, "fourth": null, "fourth_percent": 0}, "nominal_atomic_percent": {"S": 50.0, "Sb": 50.0}, "method": "One cell of this glass, which learned potentials quenched from the melt and DFT then relaxed. One cell's values scatter about the glass's. The melts were cooled under a load, which was chosen to bring six trial glasses near their measured densities. So fast a quench leaves more disorder than a real glass has, and the composition may really crystallise or unmix. VASP then calculated the cells in r²SCAN+rVV10 at one k-point, without spin. A cell counts as relaxed if no force is over 0.15 eV/Å. A learned potential proposes how the ions follow a strain or a field, and directions in which it slides are pinned. That can leave one cell's modulus a fifth too high. The moduli are Voigt's averages, an upper bound. Neighbours are counted within 0.4 Å of the sum of their covalent radii but not across four-membered rings, and their means are over the atoms. The mean bond length averages each kind of bond's median. The formation energy is from the elements' crystals and molecules, whose runs had their own cutoff and k-meshes, with no correction. The electrons' responses are plain r²SCAN's. The spectrum is of independent electrons on a finer mesh, with the empty bands raised by HSE06's shift. Tauc's line is fitted where α is 100,000 to 400,000 per cm. The index is at 1550 nm, from that spectrum alone. The index leaves out the defects' absorption, below the Tauc gap or under 0.25 eV in r²SCAN. A nearly gapless cell's index can be a fifth from the others'.", "check_against_measurements": {"summary": "Against measurements on chalcogenide films and glasses, this method's mean error, and its root-mean-square error in a change, were: density 3% low and 4% (32 cases, and 1 with no value); Young's modulus 14% low and 20% (32 cases); index 7% high and 11% (18 cases); dielectric constant κ 4% high and 24% (8 cases, and 2 with no value); Tauc gap 22% low and 29% (27 cases). Over amorphous materials of all sorts, they were 1% high and 2% for 50 bond lengths, and 1% high and 13% for 53 coordination numbers. Between like materials the Tauc gap did no better than predicting no change. There were too few cases to judge dielectric constant κ. No formation energy or thermal conductivity was compared.", "properties": {"density": {"bar": "met", "least_change_taken_as_resolved": "10%"}, "Young's modulus": {"bar": "missed, with an error in a change of 20%, against a bar of 13% and 44% for predicting no change", "least_change_taken_as_resolved": "22%"}, "refractive index": {"bar": "missed, with an error in a change of 11%, against a bar of 3.5% and 22% for predicting no change", "least_change_taken_as_resolved": "13%"}, "mean bond length": {"bar": "missed, with an error in a change of 2.7% among films, against a bar of 2% and 22% for predicting no change", "least_change_taken_as_resolved": "4%"}, "mean coordination number": {"bar": "missed, with an error in a change of 13% (15% among films), against a bar of 10% and 69% for predicting no change", "least_change_taken_as_resolved": "17%"}}, "failed": {"Tauc gap, between like materials": "an error in a change of 29%, against a bar of 9% and 24% for predicting no change"}}, "atoms_in_the_cell": {"S": 50, "Sb": 50}, "density_g_per_cm3": 4.488, "youngs_modulus_gpa": 19.782, "mean_coordination": 2.58, "mean_bond_length_angstrom": 2.577, "formation_energy_ev_per_atom": -0.14, "refractive_index": 3.22, "tauc_gap_ev": 1.164, "bulk_modulus_gpa": 14.745, "shear_modulus_gpa": 7.749, "hse06_gap_between_levels_at_gamma_ev": 1.251, "failures": ["It gave no response to a field. Its Born charges missed their sum rule by over 0.1 e an atom, as a stalled run's can, and it is left out."], "structure_from_the_learned_potential": {"cubic_cell_side_angstrom": 14.005, "positions_angstrom": {"S": [[3.142, 12.97, 8.178], [11.617, 5.108, 7.665], [6.701, 3.693, 2.057], [9.128, 10.303, 11.572], [3.269, 10.381, 10.525], [1.079, 5.98, 2.93], [1.079, 4.857, 10.166], [11.835, 1.064, 13.035], [9.53, 5.714, 3.466], [5.833, 7.747, 10.953], [2.554, 6.796, 13.025], [13.622, 10.176, 11.105], [13.601, 13.671, 4.269], [10.847, 8.669, 5.876], [8.65, 11.305, 4.261], [2.868, 7.428, 8.602], [12.967, 6.595, 12.244], [6.432, 5.101, 5.303], [6.102, 12.095, 6.268], [0.216, 7.462, 6.49], [8.127, 3.986, 7.837], [9.037, 7.432, 8.996], [4.311, 0.895, 2.156], [5.688, 1.53, 7.008], [9.963, 12.476, 0.588], [10.67, 1.865, 4.818], [9.241, 3.486, 13.32], [13.005, 8.674, 3.293], [3.777, 7.096, 5.43], [5.829, 9.614, 8.157], [3.225, 12.033, 3.81], [7.224, 8.29, 5.742], [3.101, 2.07, 10.492], [8.099, 13.217, 8.958], [13.833, 3.871, 0.595], [12.892, 1.971, 9.61], [5.87, 5.184, 13.148], [6.908, 2.169, 10.747], [0.44, 11.103, 1.791], [3.686, 3.325, 4.664], [6.056, 11.381, 1.476], [11.308, 12.671, 10.267], [4.212, 4.354, 8.015], [6.454, 7.613, 2.42], [7.433, 0.775, 0.512], [12.035, 9.513, 13.877], [1.712, 2.0, 7.236], [13.79, 3.331, 4.496], [10.895, 12.847, 6.648], [9.516, 7.166, 12.972]], "Sb": [[10.171, 10.172, 1.34], [12.905, 0.488, 1.863], [9.197, 0.628, 6.605], [2.178, 2.034, 3.15], [1.335, 13.011, 11.82], [7.897, 10.46, 6.789], [7.344, 13.407, 4.611], [11.204, 12.001, 4.338], [2.094, 4.363, 1.385], [2.995, 8.391, 2.527], [4.888, 5.878, 3.549], [5.04, 6.858, 7.598], [9.967, 4.64, 11.237], [8.157, 9.166, 13.45], [3.46, 4.496, 10.435], [10.152, 0.074, 2.617], [2.393, 12.939, 1.637], [5.733, 10.179, 10.53], [1.424, 9.055, 0.206], [12.493, 12.658, 12.427], [12.312, 3.238, 2.482], [10.882, 9.059, 8.346], [0.953, 7.242, 11.001], [5.894, 0.439, 9.229], [2.715, 9.888, 8.189], [1.173, 10.147, 3.946], [4.122, 11.269, 13.972], [7.264, 4.55, 10.09], [5.204, 1.65, 13.944], [12.422, 6.907, 4.955], [3.496, 0.539, 6.279], [8.523, 8.023, 3.673], [12.88, 1.402, 5.855], [9.314, 6.021, 7.044], [7.579, 12.908, 12.965], [12.936, 7.009, 8.527], [10.528, 2.471, 9.277], [8.06, 3.797, 4.068], [5.024, 7.502, 13.234], [11.275, 8.567, 11.695], [5.041, 10.261, 3.4], [13.911, 10.589, 8.729], [1.735, 1.764, 12.535], [13.131, 2.903, 11.862], [4.733, 13.401, 12.189], [0.798, 13.395, 8.988], [7.981, 5.261, 0.503], [9.463, 0.206, 10.85], [2.214, 4.27, 6.437], [13.424, 7.18, 1.272]]}}, "structure_relaxed_by_dft": {"cubic_cell_side_angstrom": 14.171, "positions_angstrom": {"S": [[3.265, 13.148, 8.434], [11.685, 5.376, 7.749], [6.838, 3.607, 2.208], [9.349, 10.475, 11.55], [3.273, 10.398, 10.608], [0.766, 5.91, 2.592], [1.361, 4.954, 10.334], [12.278, 1.143, 13.003], [9.553, 5.913, 3.612], [5.773, 7.651, 10.796], [2.898, 6.892, 13.25], [13.639, 10.146, 11.092], [13.826, 13.895, 4.448], [10.909, 8.813, 5.942], [8.797, 11.541, 4.338], [2.786, 7.558, 8.539], [13.617, 6.408, 12.721], [6.451, 5.211, 5.35], [6.034, 12.208, 6.013], [0.133, 7.573, 6.54], [8.157, 4.277, 7.961], [9.162, 7.752, 9.099], [4.261, 0.754, 2.27], [5.817, 1.532, 7.264], [10.374, 12.795, 0.631], [11.008, 2.172, 4.81], [9.433, 3.545, 13.505], [12.922, 8.688, 3.33], [3.688, 7.01, 5.329], [5.723, 9.845, 8.104], [3.01, 12.1, 3.974], [7.272, 8.452, 5.77], [3.43, 2.076, 10.556], [8.245, 13.304, 8.754], [0.075, 3.114, 0.637], [13.205, 2.424, 9.548], [5.969, 5.142, 13.403], [7.496, 2.042, 10.765], [0.254, 11.126, 1.837], [3.823, 3.311, 4.771], [5.927, 11.426, 1.854], [11.965, 13.074, 10.075], [4.398, 4.464, 8.054], [6.35, 7.645, 2.42], [7.5, 0.443, 0.695], [11.747, 9.505, 14.001], [1.848, 1.995, 7.403], [14.164, 3.371, 4.653], [11.054, 13.232, 6.672], [8.833, 7.394, 13.179]], "Sb": [[9.957, 10.476, 1.236], [13.135, 0.471, 2.16], [9.079, 0.578, 6.889], [2.224, 2.183, 3.237], [1.435, 13.16, 11.924], [7.83, 10.677, 6.821], [7.473, 13.637, 4.623], [11.257, 12.255, 4.42], [2.08, 4.351, 1.231], [2.764, 8.387, 2.505], [4.944, 5.773, 3.498], [4.949, 6.988, 7.477], [10.153, 4.728, 11.45], [7.767, 10.338, 13.47], [3.753, 4.498, 10.521], [10.318, 0.176, 2.65], [2.392, 13.056, 1.798], [5.735, 10.109, 10.51], [1.186, 9.302, 0.298], [12.843, 12.28, 12.229], [12.55, 3.236, 2.756], [11.042, 9.283, 8.342], [1.284, 7.254, 11.348], [6.189, 0.385, 9.414], [2.709, 10.031, 8.234], [0.814, 10.018, 4.001], [4.12, 11.335, 0.186], [7.439, 4.478, 10.306], [5.354, 1.503, 0.123], [12.451, 6.974, 5.075], [3.637, 0.487, 6.52], [8.44, 8.145, 3.62], [13.022, 1.502, 6.003], [9.355, 6.283, 7.171], [7.654, 13.202, 12.858], [13.087, 7.152, 8.65], [10.762, 2.544, 9.524], [8.151, 3.888, 4.209], [5.364, 7.522, 13.213], [10.671, 8.427, 11.999], [4.727, 10.244, 3.626], [14.099, 10.782, 8.768], [1.903, 1.806, 12.553], [13.505, 3.086, 11.909], [4.774, 13.434, 12.53], [0.833, 13.556, 9.137], [8.128, 5.297, 0.537], [10.507, 0.433, 11.426], [2.344, 4.247, 6.557], [13.348, 7.254, 0.971]]}}, "run_times": ["melt and quench on a learned NEP in LAMMPS, and an anneal on PET-MAD-S 1.6, 6 runs (100 atoms): 814 to 1,102 s each on 4 vCPUs (AMD EPYC, Intel Xeon).", "r²SCAN+rVV10 relaxation in VASP, 6 runs (100 atoms): 351 to 1,582 s each on 16 vCPUs (AMD EPYC, Intel Xeon).", "r²SCAN response to a field in VASP, 2 runs (100 atoms): 2,236 to 2,922 s each on 16 vCPUs (AMD EPYC, Intel Xeon).", "r²SCAN+rVV10 force constants in VASP (100 atoms): 674 s on 16 vCPUs (AMD EPYC).", "r²SCAN+rVV10 elastic constants in VASP, 6 runs (100 atoms): 563 to 1,477 s each on 16 vCPUs (AMD EPYC, Intel Xeon).", "HSE06 levels in VASP, 4 runs (100 atoms): 160 to 279 s each on 16 vCPUs (AMD EPYC, Intel Xeon).", "r²SCAN optical spectrum in VASP, 4 runs (100 atoms): 422 to 611 s each on 16 vCPUs (AMD EPYC, Intel Xeon).", "r²SCAN response to a field in VASP, with no result, 2 runs: 4,004 to 4,730 s each on 16 vCPUs (AMD EPYC)."]}